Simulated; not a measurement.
{"formula": "CaCoN", "space_group": "P4_2/mmc", "property": "magnetic ground state among collinear orders", "method": {"name": "r²SCAN", "program": "dft", "known_error": "On insulators without a U in our tests, it told rightly whether a magnet has a net moment or is an antiferromagnet in 124 of 135, missed measured ordered moments by 0.4 μB on average, and gave an order to 9 of 22 that really have none. Its competing phases and elements may have used one too. Put on one zero, their energies agreed within 0.13 meV per atom in nine of ten, but about one magnetic run in fifty ended in another state."}, "notes": ["The moments are spins alone, and a site's is that within a sphere whose radius is about 0.4 of its atom's shortest bond."], "caution": "Some of these results are doubtful; see the notes after them.", "values": {"magnetic_order": "antiferromagnetic", "kind_of_order_is_decided_in_this_method": true, "net_moment_μB_per_formula_unit": 0.0, "site_moments_μB": {"Co": [1.4, -1.4]}, "list_of_orders": [{"order": "the ground state's order (spins opposed in all of the Co–Co pairs at 3.44 Å and all of the bridged Co–Co pairs at 3.61 Å)", "energy_meV_per_magnetic_atom": -213}, {"order": "spins opposed in half of the Co–Co pairs at 3.44 Å and all of the bridged Co–Co pairs at 3.61 Å", "energy_meV_per_magnetic_atom": -204}, {"order": "spins opposed in none of the Co–Co pairs at 3.44 Å and all of the bridged Co–Co pairs at 3.61 Å", "energy_meV_per_magnetic_atom": -183}, {"order": "parallel spins (1.8 μB on Co)", "energy_meV_per_magnetic_atom": 0}]}, "structure": {"cell": {"a": 3.553, "c": 7.074}, "sites": [["Ca", "2e", 0, 0, 0.25], ["Co", "2b", 0.5, 0.5, 0], ["N", "2c", 0, 0.5, 0]], "relaxed_in": "r²SCAN", "starting_structure": "a calculated one, made by putting other elements into a structure from the Materials Project or the Crystallography Open Database and relaxing it with the learned potential PET-OMat"}, "ground_state": {"method": "r²SCAN", "program": "dft", "energy_above_hull_meV_per_atom": 0}, "notes_on_the_results": {"notes": ["By their coarse meshes of k-points, the list's energies can be several meV off.", "Spins are opposed in all of the Co–Co pairs at 3.54 Å and in all at 3.55 Å. The spins form alternating (112) layers, 2.0 Å apart. The pairs that N bridges at over 140° are Co–N–Co at 3.55 Å (180°), all opposed.", "This is the lowest state found from 15 collinear starts. The list's distances and energies, per Co, are from rougher runs with fewer k-points, on the structure relaxed from parallel spins. With the two compared states relaxed and with the full k-points, this state lies 241 meV per Co below parallel spins. The list leaves out further states, from −27 up.", "Calculated moments can open a gap as narrow as this crystal's in one that is really a metal, as r²SCAN's do in TaSe₂, though a real gap may also be wider."]}}